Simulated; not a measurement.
{"formula": "Yb2IrIn8", "space_group": "P4/mmm", "property": "Mössbauer parameters", "of": {"nucleus": "193Ir"}, "method": {"name": "r²SCAN", "program": "dft", "known_error": "These runs use's own PAW data, which differ from the ground state's."}, "notes": ["Spin–orbit coupling is left out, which can move the gradients at and beside Yb, Ir and In. In our tests it moved some heavy elements' by next to nothing, and Bi's in Bi₂Se₃ by over half.", "The remaining notes are on the crystal's structure and ground state.", "r²SCAN binds trivalent Yb too weakly, by about 0.6 eV for each Yb atom beyond its usual error, and divalent YbCl₂ by 0.4, in our tests against measurement. It also puts Yb's filled 4f levels too high, which narrows the gap of a compound of divalent Yb or closes it."], "structure": {"cell": {"a": 4.617, "c": 12.083}, "sites": [["Yb", "2g", 0, 0, 0.3077], ["Ir", "1a", 0, 0, 0], ["In", "2e", 0, 0.5, 0.5], ["In", "2h", 0.5, 0.5, 0.3079], ["In", "4i", 0, 0.5, 0.124]], "relaxed_in": "r²SCAN", "starting_structure": "a calculated one from the Materials Project"}, "values": {"sites": {"Ir": {"isomer_shift_mm_per_s": -0.66, "quadrupole_splitting_mm_per_s": 0.08, "Vzz_1e21_V_per_m2": 0.5, "asymmetry": 0, "Vzz_axis": "along c"}}}, "ground_state": {"method": "r²SCAN", "program": "dft", "energy_above_hull_meV_per_atom": 1, "magnetic_order": "none"}, "notes_on_the_results": {"notes": ["The parameters are for atoms at rest. Velocities are for the γ ray of 73 keV. The splitting has the sign of eQVzz, for the ground level's tabulated quadrupole moment Q of +751 mb (Stone, IAEA, INDC(NDS)-0833, 2021).", "At Ir, a coarser mesh of k-points changes the quadrupole splitting by 0.01 mm/s.", "By Löwdin's projections in the DFT code, Ir's d orbitals hold 8.23 electrons, and dxy + dx²−y² − (dxz + dyz)/2 − dz² is 0.00, with z along the axis of Vzz. These counts move charge from anions to cations, so they compare only between sites with like neighbours, and to about 0.03 electron. A positive imbalance makes Vzz more positive, but uneven p orbitals, which aren't counted, often outweigh it.", "The isomer shift is against Ir metal, from the density at the nucleus by a straight line that is fitted to the measured shifts of 7 sites. So few sites make the known error itself unsure, and five of them are complex ions, which we calculated in salts of our own choice.", "The remaining notes are on the crystal's structure and ground state.", "Spin–orbit coupling takes the ground state's density of states at the Fermi level from 0.37 to 0.51 per eV per atom."]}, "run_times": {"this_property": ["r²SCAN single point with electric field gradients (11 atoms, 726 k-points): 60 s on 4 vCPUs (Intel Xeon).", "r²SCAN single point with electric field gradients on a coarser k-mesh as a check (11 atoms, 324 k-points): 60 s on 4 vCPUs (Intel Xeon).", "r²SCAN single point (11 atoms, 324 k-points): 67 s on 4 vCPUs (AMD EPYC).", "Together these used 12 vCPU-minutes."]}}